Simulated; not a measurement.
{"subject": "Diffusion of one Hf adatom on Mo(211)", "series": ["Adatoms on Mo(211), in which the adatom changes", "Hf adatoms on metals' bcc (211) faces, in which the substrate's metal changes"], "substrate": "The cell has Mo₈₄ and one adatom, in 10.89 × 13.34 Å at 90°, and is 23.2 Å high. It was cut from the bcc crystal (a = 3.143 Å in r²SCAN+rVV10), with close-packed rows along x, and its lowest 36 atoms are held. The clean slab was relaxed in each semilocal method, also from one random shake, which found nothing lower by over 0.02 eV. No other reconstruction was tried, whatever the real face does.", "method": {"r²SCAN+rVV10": "Plane-wave PAW in the DFT code, with a cutoff of 450 eV (the middle of a smooth one), 3 × 3 k-points centred on Γ, Gaussian smearing of 0.15 eV extrapolated to zero, and a dipole correction. Spin is collinear, with a free moment. Each site and saddle is converged to 0.03 eV/Å on DFT's own forces, and each saddle's DFT curvature along its path is negative or nearly zero, unless a doubt says otherwise. Forces had an SCF tolerance of 1e-6 eV an atom, which is looser than the default. Each energy had the default, and the program's search for lower electronic states. In a magnetic slab that search keeps the order of the slab's moments.", "PBEsol": "Converged in the same way at its own lattice constant (-0.4%), with a cutoff of 420 eV. Its points began at r²SCAN+rVV10's, and it had no search of its own for other sites or paths.", "RPBE": "Converged in the same way at its own lattice constant (+1.0%), with a cutoff of 420 eV. Its points began at r²SCAN+rVV10's, and it had no search of its own for other sites or paths.", "search": "The learned potential PET-MAD-S v1.6.0 and then PET-OMat-S v1.0.0, corrected to this case's 30 r²SCAN+rVV10 points, proposed the structures. From 9 unlike places it found 1 site and traced 2 paths between sites, and 2 exchanges with one surface atom, of which DFT followed the lowest if it came within about 0.6 eV of the hops. Every energy here is DFT's, but which sites a saddle joins, and the stability of each point in other directions, rest on that corrected potential.", "left_out": "The energies have no zero-point or thermal part, and no spin–orbit coupling. The cell is neutral, and the surface has no defects but those named."}, "known_errors": ["Against 87 measured barriers on flat faces, mostly of metals, r²SCAN+rVV10's median error is 26% (0.08 eV), more often too high than too low, which misses our mark of 20%. Between cases that share an adatom or a substrate and differ by over 0.1 eV, it has the right order in 169 of 186 pairs, with a mean error of 47% of the mean difference. The measurements have errors too, and those of different laboratories sometimes differ severalfold. On the 67 that all three have, the median errors are 25% in r²SCAN+rVV10, 26% in PBEsol and 19% in RPBE.", "Against 26 measured adsorption energies of metal atoms, nearly all on metals, r²SCAN+rVV10's median error is 26% (0.53 eV; always guessing the measured median gives 15%), and it binds too strongly in 21. That misses our mark of 10%.", "A harder search from other starts, begun on another potential, was made for 24 random cases of this sort. It changed none of 31 barriers by over 0.03 eV, and 2 more had a value in only one of the searches. Rearranged structures are only met by chance, and it met one over 0.1 eV below the usual search's lowest in 1 of those cases. In one its lowest site was 1.6 eV (20%) higher.", "In 15 random cases on flat metals, two more layers with a finer k-mesh and more vacuum changed barriers by a mean of 0.01 eV (2% of their mean size) and at most 0.03 eV, and adsorption energies by a mean of 0.04 eV (1% or less of their mean size) and at most 0.14 eV. In 1 case the larger cell gave no barrier. In one more the two cells' lowest sites were unlike structures, 2.8 eV apart.", "In 11 random cases on flat metals, a wider cell changed barriers by a mean of 0.01 eV (3% of their mean size) and at most 0.07 eV, and adsorption energies by a mean of 0.04 eV (1% of their mean size) and at most 0.11 eV. In one more the two cells' lowest sites were unlike structures, 1.1 eV apart."], "meanings": "An adsorption energy is from the clean slab and the free atom, and is negative where the atom binds. A barrier for hopping is the highest saddle on the lowest route that was found from the adatom's lowest site to a copy of it, less that site's energy. A structure counts as rearranged, and not as a site, if an atom of the slab has left its place, or if the adatom lies over 2 Å below where it would touch the slab from above (by covalent radii). In an exchange the adatom takes a surface atom's place, and that atom becomes the adatom. Its barrier also counts from the lowest site.", "doubts": ["Some of these results are doubtful; see the notes after them."], "energies_eV": {"barrier for hopping, in the easiest direction": {"r²SCAN+rVV10": 0.431, "PBEsol": 0.438, "RPBE": 0.42}, "barrier for hopping, in any other direction": {"r²SCAN+rVV10": 2.652, "PBEsol": 2.577, "RPBE": 2.366}, "barrier for exchange with a surface atom": {"r²SCAN+rVV10": 1.568, "PBEsol": 1.507, "RPBE": 1.408}, "adsorption energy": {"r²SCAN+rVV10": -6.876, "PBEsol": -7.327, "RPBE": -6.054}}, "agreement_between_methods": ["The barrier for hopping spans 0.018 eV among these 3 methods, or 4% of their mean size.", "The adsorption energy spans 1.273 eV among these 3 methods, or 19% of their mean size.", "Of the easiest hop and exchange, the easiest hop is lower in r²SCAN+rVV10, PBEsol and RPBE.", "They agree on the sign of each energy that more than one of them gives."], "rates_per_second": {"about": "At 25, 100, 250 and 400 °C, for crossing one copy of that saddle from the site that its barrier counts from, by transition-state theory with no tunnelling or recrossing. Every method takes r²SCAN+rVV10's prefactors, which treat the adatom alone, on a held slab, as a quantum harmonic oscillator. The prefactors haven't been checked against measurements, and an error of 0.1 eV in a barrier changes a rate 49-fold at 25 °C and 5.6-fold at 400 °C.", "hopping, in the easiest direction": {"prefactor": "1.8e12, 1.8e12, 1.8e12, 1.8e12 (from vibrations of 1.8, 2.8 and 4.0 THz at the site, and 2.8 and 4.0 THz across the saddle)", "r²SCAN+rVV10": "9.3e4, 2.7e6, 1.3e8, 1.1e9", "PBEsol": "7.0e4, 2.2e6, 1.1e8, 9.4e8", "RPBE": "1.4e5, 3.8e6, 1.6e8, 1.3e9", "fastest_over_slowest": "2, 1.8, 1.5, 1.4"}, "hopping, in any other direction": {"prefactor": "3.2e12, 3.1e12, 3.1e12, 3.1e12 (from vibrations of 1.8, 2.8 and 4.0 THz at the site, and 1.6 and 3.9 THz across the saddle)", "r²SCAN+rVV10": "4.7e-33, 4.8e-24, 8.9e-14, 4.4e-8", "PBEsol": "8.7e-32, 4.9e-23, 4.7e-13, 1.6e-7", "RPBE": "3.2e-28, 3.5e-20, 5.0e-11, 6.0e-6", "fastest_over_slowest": "6.8e4, 7.3e3, 5.7e2, 1.4e2"}, "exchange with a surface atom": {"prefactor": "1.8e12, 1.8e12, 1.8e12, 1.8e12 (assumed to be that for hopping in the easiest direction, so these rates may be tenfold off or more)", "r²SCAN+rVV10": "5.6e-15, 1.2e-9, 1.4e-3, 3.2e0", "PBEsol": "6.0e-14, 7.9e-9, 5.4e-3, 9.3e0", "RPBE": "2.8e-12, 1.7e-7, 4.9e-2, 5.1e1", "fastest_over_slowest": "5.1e2, 1.4e2, 35, 16"}}, "routes_in_r²SCAN+rVV10": {"barrier for hopping, in the easiest direction": "The route runs along the close-packed rows. On the corrected potential the route has 1 move, of 2.7 Å, and advances by (2.7, 0.0) Å.", "barrier for hopping, in any other direction": "The route runs across the close-packed rows. On the corrected potential the route has 1 move, of 4.5 Å, and advances by (0.0, -4.5) Å.", "barrier for exchange with a surface atom": "On the corrected potential the Mo atom that is pushed out ends 5.2 Å from where the adatom was, across the close-packed rows."}, "sites_and_saddles_in_r²SCAN+rVV10": {"lowest site": {"nearest_neighbours_A": "1 Mo at 2.67, 2 Mo at 2.71, 1 Mo at 2.97, 2 Mo at 3.17", "height_over_the_clean_slab's_outermost_atom_A": 1.32, "most_displaced_atom_of_the_slab": "Mo, by 0.07 Å", "adatom's_Bader_charge_e": 0.74, "adatom's_Hirshfeld_moment_muB": 0.0, "cell's_moment_muB": 0.09, "change_in_the_work_function_eV": -0.23, "atoms_around_the_adatom_A": "Hf 0.00 0.00 0.00; Mo 0.99 0.00 -2.48; Mo -0.83 -2.24 -1.28; Mo -0.83 2.24 -1.28; Mo -1.77 0.00 -2.38; Mo 1.87 -2.20 -1.30; Mo 1.87 2.21 -1.30"}, "saddle of the hop in the easiest direction": {"energy_over_the_lowest_site_eV": 0.431, "nearest_neighbours_A": "1 Mo at 2.56, 2 Mo at 2.70", "height_over_the_clean_slab's_outermost_atom_A": 1.27, "most_displaced_atom_of_the_slab": "Mo, by 0.18 Å", "adatom's_Bader_charge_e": 0.76, "adatom's_Hirshfeld_moment_muB": 0.03, "cell's_moment_muB": 0.69, "change_in_the_work_function_eV": -0.17, "adatom's_rough_share_of_the_motion_along_the_path": 0.97, "atoms_around_the_adatom_A": "Hf 0.00 0.00 0.00; Mo -0.33 0.00 -2.54; Mo 0.59 2.34 -1.21; Mo 0.59 -2.34 -1.21; Mo -2.07 2.21 -1.23; Mo -2.07 -2.21 -1.23; Mo 2.36 0.00 -2.28; Mo -3.04 0.00 -2.32; Mo 3.28 2.22 -1.23; Mo 3.28 -2.22 -1.23"}, "saddle of the hop in another direction": {"energy_over_the_lowest_site_eV": 2.652, "nearest_neighbours_A": "1 Mo at 2.52, 1 Mo at 2.54", "height_over_the_clean_slab's_outermost_atom_A": 2.01, "most_displaced_atom_of_the_slab": "Mo, by 0.13 Å", "adatom's_Bader_charge_e": 0.52, "adatom's_Hirshfeld_moment_muB": 0.17, "cell's_moment_muB": 0.69, "change_in_the_work_function_eV": -0.35, "adatom's_rough_share_of_the_motion_along_the_path": 0.95, "atoms_around_the_adatom_A": "Hf 0.00 0.00 0.00; Mo -1.49 0.00 -2.04; Mo 1.46 0.00 -2.08; Mo 0.40 -2.23 -3.06; Mo 0.40 2.23 -3.06; Mo -0.49 0.00 -4.41; Mo -2.33 -2.25 -3.09; Mo -2.33 2.25 -3.09"}, "saddle of the exchange": {"energy_over_the_lowest_site_eV": 1.568, "nearest_neighbours_A": "1 Mo at 2.55, 1 Mo at 2.66, 1 Mo at 2.76, 1 Mo at 3.00", "height_over_the_clean_slab's_outermost_atom_A": 1.01, "most_displaced_atom_of_the_slab": "Mo, by 1.17 Å, with its neighbours 1 Mo at 2.36, 1 Hf at 2.55, 1 Mo at 2.76, 1 Mo at 2.78 Å", "adatom's_Bader_charge_e": 0.82, "adatom's_Hirshfeld_moment_muB": 0.02, "cell's_moment_muB": 0.5, "change_in_the_work_function_eV": -0.18, "adatom's_rough_share_of_the_motion_along_the_path": 0.32, "atoms_around_the_adatom_A": "Hf 0.00 0.00 0.00; Mo -0.32 -2.49 -0.43; Mo -1.28 0.84 -2.18; Mo 1.54 0.76 -2.16; Mo 2.42 -1.45 -1.02; Mo -0.26 2.96 -0.99; Mo -2.84 -1.48 -1.02; Mo 0.52 -1.48 -3.29; Mo 2.41 2.95 -1.00"}, "end of the exchange": {"nearest_neighbours_A": "1 Mo at 2.80, 1 Mo at 2.82, 1 Mo at 2.83, 1 Mo at 2.84, 1 Mo at 2.85, 1 Mo at 3.01, 1 Mo at 3.13, 1 Mo at 3.17, 1 Mo at 3.26", "height_over_the_clean_slab's_outermost_atom_A": 0.32, "most_displaced_atom_of_the_slab": "Mo, by 3.08 Å, with its neighbours 1 Mo at 2.40, 1 Mo at 2.59, 1 Mo at 2.60, 1 Mo at 2.88, 1 Hf at 3.01 Å", "place": "in the place of the atom that it pushed out", "adatom's_Bader_charge_e": 1.04, "adatom's_Hirshfeld_moment_muB": 0.0, "cell's_moment_muB": 0.16, "change_in_the_work_function_eV": -0.1, "atoms_around_the_adatom_A": "Hf 0.00 0.00 0.00; Mo -2.78 -0.07 -0.27; Mo 2.80 -0.01 -0.33; Mo 0.83 -0.03 -2.70; Mo -0.99 2.24 -1.43; Mo -0.94 -2.26 -1.46; Mo -1.83 -2.26 0.76; Mo 1.75 2.17 -1.41; Mo 1.78 -2.22 -1.41; Mo -1.87 -0.02 -2.67"}}, "clean_surface": {"work_function_eV": {"r²SCAN+rVV10": 4.17, "PBEsol": 4.17, "RPBE": 3.91}, "top_layer's_d_band_centre_from_the_Fermi_level_eV": {"r²SCAN+rVV10": {"Mo": -0.21}}, "largest_Hirshfeld_moment_of_an_atom_muB": {"r²SCAN+rVV10": 0.22, "PBEsol": 0.0, "RPBE": 0.0}}, "free_atom": {"moment_muB": {"r²SCAN+rVV10": 2.0, "PBEsol": 2.0, "RPBE": 2.0}}, "notes_on_the_results": {"doubts": ["For the saddle of the exchange, the program warned in r²SCAN+rVV10 that it couldn't confirm the electronic state as the lowest.", "The clean slab is magnetic in r²SCAN+rVV10 (up to 0.22 μB on an atom), but not in PBEsol and RPBE. That magnetism may be an error of the functional, which its values then carry."]}, "run_times": ["r²SCAN+rVV10 relaxation of a bulk metal in the DFT code (1 atoms): 9 s on 8 vCPUs (AMD EPYC).", "r²SCAN+rVV10 relaxation of a clean slab (84 atoms): 2,131 s on 16 vCPUs (AMD EPYC).", "search for sites and paths on the learned potential PET-MAD-S v1.6.0 (85 atoms): 312 s on 8 vCPUs (AMD EPYC).", "r²SCAN+rVV10 single points that steer the search in the DFT code, 5 runs (85 atoms): 57 to 86 s each on one H100.", "search for sites and paths on the learned potential PET-OMat-S v1.0.0, corrected to the DFT points so far, 4 runs (85 atoms): 96 to 275 s each on 8 vCPUs (AMD EPYC, Intel Xeon).", "r²SCAN+rVV10 points that settle a minimum, and its search for lower states, in the DFT code, 3 runs (85 atoms): 101 to 146 s each on one H100.", "r²SCAN+rVV10 points that settle a saddle, and its search for lower states, in the DFT code, 3 runs (85 atoms): 103 to 416 s each on one H100.", "r²SCAN+rVV10 single point of a clean slab, with the search for lower states, in the DFT code (84 atoms): 2,612 s on 16 vCPUs (AMD EPYC).", "r²SCAN+rVV10 states of a free atom in the DFT code (1 atoms): 61 s on 8 vCPUs (AMD EPYC).", "r²SCAN+rVV10 single points for the adatom's vibrations in the DFT code, 3 runs (85 atoms): 64 to 88 s each on one H100.", "PBEsol relaxation of a bulk metal in the DFT code (1 atoms): 7 s on 8 vCPUs (AMD EPYC).", "PBEsol relaxation of a clean slab, 2 runs (84 atoms): 53 to 301 s each on 16 vCPUs (AMD EPYC).", "PBEsol single point of a clean slab, with the search for lower states, in the DFT code (84 atoms): 290 s on 16 vCPUs (AMD EPYC).", "PBEsol states of a free atom in the DFT code (1 atoms): 22 s on 8 vCPUs (AMD EPYC).", "PBEsol points that settle a minimum, and its search for lower states, in the DFT code (85 atoms): 32 s on one H100.", "PBEsol points that settle a saddle, and its search for lower states, in the DFT code, 3 runs (85 atoms): 39 to 90 s each on one H100.", "RPBE relaxation of a bulk metal in the DFT code (1 atoms): 7 s on 8 vCPUs (AMD EPYC).", "RPBE relaxation of a clean slab, 2 runs (84 atoms): 43 to 375 s each on 16 vCPUs (AMD EPYC).", "RPBE single point of a clean slab, with the search for lower states, in the DFT code (84 atoms): 322 s on 16 vCPUs (AMD EPYC).", "RPBE states of a free atom in the DFT code (1 atoms): 27 s on 8 vCPUs (AMD EPYC).", "RPBE points that settle a minimum, and its search for lower states, in the DFT code (85 atoms): 48 s on one H100.", "RPBE points that settle a saddle, and its search for lower states, in the DFT code, 3 runs (85 atoms): 55 to 61 s each on one H100."]}